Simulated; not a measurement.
{"formula": "HfZrB4", "space_group": "Pmmm", "property": "relaxed structure and formation energy", "method": {"name": "r²SCAN", "program": "dft", "known_error": "On alloys and other crystals with few anions or none in our tests, it missed measured formation enthalpies by 0.05 eV per atom and volumes by 1.5% on average. Its competing phases and elements may have used any of our builds. Put on one zero, their energies agreed within 0.13 meV per atom in nine of ten, but about one magnetic run in fifty ended in another state."}, "notes": ["A learned potential took the relaxation's first steps, and DFT finished it. No distortion of lower symmetry was looked for, except any that an order of spins or orbitals brings, so the crystal may be unstable against one.", "The values with spin–orbit coupling rest on a further run, with no atom moved. All the others leave it out.", "The hull is built from a list of measured and predicted phases of these elements, in the same method. Most of those were relaxed by a learned potential and then loosely by DFT, which in a few left the potential's cell as it was.", "In our tests the cohesive energies of 22 transition metals missed by 0.4 eV per atom on average, and a compound carries its elements' errors in proportion.", "The states at the Fermi level are averaged over about 0.1 eV.", "A label such as B1 counts that element's sites, in the structure's order.", "The formation energy is relative to hcp Hf, ω-Zr (lower in r²SCAN than its usual form) and α-rhombohedral B.", "The relaxed crystal is itself among the listed phases, one from the Materials Project."], "caution": "Some of these results are doubtful; see the notes after them.", "values": {"formation_energy_eV_per_atom": -1.066, "energy_above_hull_meV_per_atom": 0, "cohesive_energy_eV_per_atom": 7.2, "band_gap_eV": 0.0, "states_at_fermi_level_per_eV_per_atom": 0.09, "unenhanced_sommerfeld_coefficient_mJ_per_K2_per_mol_of_atoms": 0.22, "density_g_per_cm3": 8.59, "volume_Å3_per_atom": 10.08, "magnetic_order": "none", "formation_energy_with_spin_orbit_eV_per_atom": -1.065, "band_gap_with_spin_orbit_eV": 0.0, "states_at_fermi_level_with_spin_orbit_per_eV_per_atom": 0.09, "dimensions_of_bonding": 3, "is_polar": false, "nearest_neighbours_Å": {"B–B": 1.81, "Hf–B": 2.52, "Zr–B": 2.53}, "neighbours": {"Hf": "12 B (4 at 2.52 and 8 at 2.53 Å), 4 Hf (2 at 3.15 and 2 at 3.51 Å) and 4 Zr at 3.15 Å", "Zr": "12 B at 2.53 Å, 4 Zr (2 at 3.15 and 2 at 3.51 Å) and 4 Hf at 3.15 Å", "B1": "3 B (2 at 1.82 and 1 at 1.84 Å), 2 Hf at 2.52 Å and 4 Zr at 2.53 Å", "B2": "3 B (1 at 1.81 and 2 at 1.82 Å), 4 Hf at 2.53 Å and 2 Zr at 2.53 Å"}, "lowest_mixture_of_other_formulas": [{"formula": "HfB2", "space_group": "P6/mmm", "share_of_atoms": 0.5, "formation_energy_eV_per_atom": -1.07, "structure_is_from": "the Materials Project"}, {"formula": "ZrB2", "space_group": "P6/mmm", "share_of_atoms": 0.5, "formation_energy_eV_per_atom": -1.063, "structure_is_from": "the Materials Project"}], "energy_above_that_mixture_meV_per_atom": 0}, "structure": {"cell": {"a": 3.153, "b": 3.514, "c": 5.461}, "sites": [["Hf", "1a", 0, 0, 0], ["Zr", "1d", 0.5, 0, 0.5], ["B", "2r", 0, 0.5, 0.3316], ["B", "2t", 0.5, 0.5, 0.1654]], "relaxed_in": "r²SCAN", "before_relaxation": {"source": "a calculated one from the Materials Project", "space_group": "Pmmm", "cell": {"a": 3.15, "b": 3.517, "c": 5.457}, "sites": [["Hf", "1a", 0, 0, 0], ["Zr", "1d", 0.5, 0, 0.5], ["B", "2r", 0, 0.5, 0.3316], ["B", "2t", 0.5, 0.5, 0.1651]]}}, "notes_on_the_results": {"notes": ["Another structure of this formula, one from OQMD in space group P6/mmm, lies 2 meV per atom below the crystal, which counts as a tie, and has nearly the same volume.", "No lower state came from starting with parallel spins.", "Its electrons could fill whole bands, but these overlap the next by at least 1.33 eV."]}, "run_times": {"relaxation_and_ground_state": ["The learned potential PET-MAD, first guess at the structure, which DFT may not use (6 atoms): 15 s on 4 vCPUs (Intel Xeon).", "r²SCAN single point, 5 runs (6 atoms): from 3 s (150 k-points, spin-polarised) to 11 s (540 k-points, spin-polarised, light settings) on 4 vCPUs (Intel Xeon), summing to 37 s.", "r²SCAN relaxation (6 atoms, 630 k-points, 6 steps): 9 s on 4 vCPUs (AMD EPYC 9R45).", "r²SCAN single point with band energies (6 atoms, 720 k-points, bands at 564 k-points): 21 s on 4 vCPUs (AMD EPYC).", "r²SCAN single point with density of states (6 atoms, 400 k-points, 3,200-point k-mesh for the density of states): 10 s on 4 vCPUs (Intel Xeon 6975P-C).", "r²SCAN+SOC single point with density of states (6 atoms, 400 k-points, 3,200-point k-mesh for the density of states): 33 s on 4 vCPUs (AMD EPYC 9R45).", "Together these used 8.3 vCPU-minutes."]}}